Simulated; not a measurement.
{"formula": "Sr3SnS4", "space_group": "I4/mmm", "property": "Mössbauer parameters", "of": {"nucleus": "119Sn"}, "method": {"name": "r²SCAN+rVV10", "program": "dft", "known_error": "In our tests its isomer shifts missed 27 measured ones by 0.12 mm/s on average, and its splittings were typically a quarter off, and too large for tin(II)."}, "notes": ["The parameters are for atoms at rest. Velocities are for the γ ray of 23.87 keV. The splitting has the sign of eQVzz, for the excited level's tabulated quadrupole moment Q of −132 mb (Stone, IAEA, INDC(NDS)-0833, 2021).", "The isomer shift is against CaSnO₃ or SnO₂, from the density at the nucleus by a straight line that is fitted to the measured shifts of 27 sites. How well it ranks similar crystals hasn't been tested.", "Spin–orbit coupling is left out, which can move the gradients at and beside Sn. In our tests it moved some heavy elements' by next to nothing, and Bi's in Bi₂Se₃ by over half.", "The remaining notes are on the crystal's structure and ground state.", "The gap in r²SCAN+rVV10 is typically 20 to 30% too narrow, by our tests.", "With spin–orbit coupling a gap in r²SCAN+rVV10 is usually too narrow, so it needn't be nearer the real one than the gap without."], "structure": {"cell": {"a": 5.963, "c": 11.948}, "sites": [["Sr", "2a", 0, 0, 0], ["Sr", "4d", 0, 0.5, 0.25], ["Sn", "2b", 0, 0, 0.5], ["S", "4c", 0, 0.5, 0], ["S", "4e", 0, 0, 0.2518]], "relaxed_in": "r²SCAN+rVV10", "starting_structure": "a calculated one from the Alexandria database"}, "values": {"sites": {"Sn": {"isomer_shift_mm_per_s": 3.91, "quadrupole_splitting_mm_per_s": -0.16, "Vzz_1e21_V_per_m2": 1.95, "asymmetry": 0, "Vzz_axis": "along c (towards a neighbouring S)"}}}, "ground_state": {"method": "r²SCAN+rVV10", "program": "dft", "energy_above_hull_meV_per_atom": 32, "magnetic_order": "none"}, "notes_on_the_results": {"notes": ["By Löwdin's projections, Sn's valence shell holds 1.86 s and 1.55 p electrons, of which the p orbital along the axis of Vzz holds 0.50 electrons, and the two across it 0.52 each on average. These counts move charge from anions to cations, so they compare only between sites with like neighbours, and to about 0.03 electron. In our tests an imbalance of under 0.2 electron followed the gradient poorly. In a few test crystals an s electron was worth about +3.6 mm/s of shift, and a p electron −0.4."]}, "run_times": {"this_property": ["r²SCAN+rVV10 single point with electric field gradients (8 atoms, 200 k-points): 12 s on 4 vCPUs (AMD EPYC).", "r²SCAN+rVV10 single point (8 atoms, 200 k-points): 11 s on 4 vCPUs (AMD EPYC).", "Together these used 92 vCPU-seconds."]}}